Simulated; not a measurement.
{"molecule": "AuCl(CO)", "what": "How carbonylchlorogold ionises, takes up an electron and breaks into ions, in the gas", "formula": "CAuClO", "ligands": {"CO": "carbonyl"}, "about": "Each species is calculated as one molecule in vacuum, in its lowest form found. Molecules are chosen to fill series, and some have never been made.", "series": ["The ions of MCl(CO), in the gas", "The ions of AuClL (L neutral), in the gas", "Ions by the loss of Cl from MCl(CO), in the gas", "Ions by the loss of Cl from AuClL (L neutral), in the gas", "Ions by the loss of CO from MCl(CO), in the gas", "Ions by the loss of L from AuClL (L neutral), in the gas"], "method": {"program": "PySCF 2.15.1, with density fitting. Our own code converges most of its orbitals, by direct minimisation, moves the atoms, and does some of its sums in a faster order.", "structures": "Relaxed in ωB97X-D3(BJ) and def2-TZVP (def2-SVP on C and H past 12 atoms), with core potentials beyond Kr, and with diffuse s and p functions for an anion. Differences of its forces gave the harmonic vibrations. Hirshfeld's charges and spins rest on spherical, spin-restricted Hartree–Fock atoms in their ground configurations, with fractional fillings.", "search": "A neutral's shapes, conformers and spins were searched with the learned potential OrbMol-v2, and then with DFT. Each ion was relaxed in its likely spins, first in def2-SVP, from the neutral's structure, from forms that the potential proposed and, with up to 8 atoms, from stretched and bent ones. It's the lowest form that any start reached, even if its bonds changed. Other isomers weren't searched for, and may lie lower.", "energies": "Differences of single points on those structures, with all electrons and scalar relativity (X2C), in x2c-TZVPPall with diffuse s, p and d functions (on H, x2c-TZVPall with a diffuse s). Each electronic state is the lowest found in ωB97X-D3(BJ), and the other methods start from it. Open shells are unrestricted, and so is a singlet where that was found to lower it. The main method is ωB97M-V, whose VV10 term is added after convergence, and B2GP-PLYP is a double hybrid. Each species has the spin that is lowest in ωB97M-V, unless all three other functionals put another lower. PBE0, and r²SCAN more so, tend to spread a hole or an extra electron too widely, which makes such ions too stable. An anion counts only if it holds its electron, in ωB97M-V and at its own structure, since the energy of one that doesn't depends on the basis.", "CCSD(T)": "On BHandHLYP's determinant of the same state, in x2c-QZVPPall with diffuse s to f functions (on H, x2c-TZVPPall with diffuse s and p). The empty orbitals are cut to the natural ones with fillings over about 10⁻⁴, and MP2 adds the rest. The valence is correlated, with the outer core of groups 1 to 12 and the filled d shell of groups 13 and 14. It isn't extrapolated to a complete basis.", "shared_terms": "Every method's value includes the same spin–orbit shift, from two-component X2C with Boettger's screening, in a split-valence basis, with 30% exact and 70% non-collinear Slater exchange, whose spin part is scaled where a transition metal's spin would otherwise change. In tests that scaling itself lowered a state by up to 0.14 eV (2% of an ionisation energy), and which states had it isn't recorded. The shift can also miss much of a degenerate level's lowering, which matters most in small radicals of heavy metals. Adiabatic values and thresholds are for 0 K, with the same unscaled zero-point energies. Vertical ones have none. An affinity is positive where the anion lies below the neutral.", "neutrals_whose_search_was_refined_in_PBE0-D3(BJ)_in_dft": ["AuCl(CO)", "AuCl", "CO"]}, "checks_against_measurements": ["On 24 measured vertical ionisation energies of transition metals' compounds (d⁰ and d¹⁰ halides and oxides, metallocenes and two carbonyls), ωB97M-V is off by a mean of 0.22 eV (2.3%), which passes the limit of 5% that was set beforehand, as do its trends. It had no case like this one, so this counts as unchecked.", "On 23 measured adiabatic ionisation energies of transition metals' compounds (small oxides, carbonyls, Cp compounds and three monofluorides), ωB97M-V is off by a mean of 0.22 eV (2.9%), which passes the limit of 5% that was set beforehand, as do its trends. It had no case like this one, so this counts as unchecked.", "On 36 measured adiabatic electron affinities of transition metals' compounds (mostly oxides and carbonyls, with only two halides), ωB97M-V is off by a mean of 0.20 eV (9.8%), which passes the limit of 12% that was set beforehand, as do its trends. It had no case like this one, so this counts as unchecked.", "On 14 measured vertical detachment energies (two thirds of them of metal halides' closed-shell anions), ωB97M-V is off by a mean of 0.13 eV (2.7%), but that is too few to judge. It gave no value for 1 more. Its mean signed error is -2.0%, and its largest is 0.22 eV. Its differences between related molecules are 17% off, and 5 of the 5 that are clearly not zero have the right sign. The other methods' mean errors are PBE0-D3(BJ) 11.1% on 14, r²SCAN-D4 15.0% on 14, B2GP-PLYP-D3(BJ) 5.4% on 14, CCSD(T) 1.2% on 14.", "On 16 measured thresholds of dissociative ionisation (of halomethanes, three hydrides and three carbonyls), ωB97M-V is off by a mean of 0.25 eV (2.1%), which passes the limit of 3% that was set beforehand, as do its trends. It had no case like this one, so this counts as unchecked.", "Vertical affinities and the other thresholds have no check of their own."], "check_of_the_search": "120 of these molecules, of up to 25 atoms, were drawn at random and calculated again from other starts, with twice the search. Of 63 main-group ones, 59 kept their ionisation energies and adiabatic affinity within 0.05 eV (about 0.5% of an ionisation energy), and in 1 a value changed by over 0.2 eV or only one search found the ion. Of 57 with a transition metal, 54 kept their ionisation energies and adiabatic affinity within 0.05 eV (about 0.5% of an ionisation energy), and in none a value changed by over 0.2 eV or only one search found the ion.", "check_in_a_second_code": "Psi4 1.11 repeated ωB97M-V's single points for 56 small molecules drawn at random, from its own first guess and with no search for the electronic state. Of 99 adiabatic ionisation energies and affinities, 88 agree within 0.02 eV (about 0.2% of an ionisation energy, or 1% of an affinity), and 9 differ by over 0.1 eV. In 8 of those Psi4's total energies are the higher, as they would be if it stopped in a higher state. The median difference is 0.3 meV. ", "doubts": ["Some of these results are doubtful; see the notes after them."], "ionisation": {"vertical_ionisation_energy": {"eV": {"ωB97M-V": 10.39, "PBE0-D3(BJ)": 10.39, "r²SCAN-D4": 10.43, "B2GP-PLYP-D3(BJ)": 10.42, "CCSD(T)": 10.42}, "agreement": "They agree on its sign, and span 0.04 eV (0% of ωB97M-V's).", "of_which_eV": {"spin–orbit": -0.1}}, "adiabatic_ionisation_energy": {"eV": {"ωB97M-V": 10.32, "PBE0-D3(BJ)": 10.36, "r²SCAN-D4": 10.45, "B2GP-PLYP-D3(BJ)": 10.41, "CCSD(T)": 10.39}, "agreement": "They agree on its sign, and span 0.13 eV (1% of ωB97M-V's).", "of_which_eV": {"zero-point": -0.02, "spin–orbit": -0.09}}, "the_ion's_relaxation_from_the_neutral's_structure_in_ωB97M-V_eV": -0.06, "the_orbital_that_is_emptied_in_ωB97M-V": {"percent_on": {"Cl 3p": 85, "Au 5d": 10}, "rms_radius_Å": 1.6, "without_that_electron_it_is_a": "doublet"}}, "attachment": {"vertical_electron_affinity": {"eV": {"ωB97M-V": 0.48, "PBE0-D3(BJ)": 0.59, "r²SCAN-D4": 0.58, "B2GP-PLYP-D3(BJ)": 0.4, "CCSD(T)": 0.38}, "agreement": "They agree on its sign, and span 0.21 eV (44% of ωB97M-V's).", "of_which_eV": {"spin–orbit": 0.11}}, "adiabatic_electron_affinity": {"eV": {"ωB97M-V": 0.8, "PBE0-D3(BJ)": 0.9, "r²SCAN-D4": 0.93, "B2GP-PLYP-D3(BJ)": 0.76, "CCSD(T)": 0.79}, "agreement": "They agree on its sign, and span 0.17 eV (21% of ωB97M-V's).", "of_which_eV": {"zero-point": 0.06, "spin–orbit": -0.04}}, "anion's_vertical_detachment_energy": {"eV": {"ωB97M-V": 1.77, "PBE0-D3(BJ)": 1.96, "r²SCAN-D4": 1.98, "B2GP-PLYP-D3(BJ)": 1.79, "CCSD(T)": 1.74}, "agreement": "They agree on its sign, and span 0.24 eV (14% of ωB97M-V's).", "of_which_eV": {"spin–orbit": 0.01}}, "the_ion's_relaxation_from_the_neutral's_structure_in_ωB97M-V_eV": -0.4, "the_extra_electron's_orbital_in_the_relaxed_anion_in_ωB97M-V": {"percent_on": {"C 2p": 51, "O 2p": 23, "Au 6s": 10, "Cl 3p": 5, "beyond the free atoms' filled and partly filled shells": 5}, "rms_radius_Å": 1.9, "without_that_electron_it_is_a": "singlet"}}, "breaking": {"a_threshold_is": "The least energy that an electron has to bring, for two parts at rest in their lowest forms. An ion can appear later than that, since no barrier or rate of breaking is calculated, and attachment happens only at the molecule's resonances, which aren't calculated either. A negative threshold means that the step gives out energy. To break a bond into neutrals or an ion pair, an electron usually has to excite the molecule first, which can take several eV more than the energy given. Only the breaks that are listed were calculated, and another, such as one within a ligand or the loss of H2 or HX, may need less.", "breaks": [{"parts": [{"species": "Au(CO)", "name": "carbonylgold", "spins": {"Au(CO)": "doublet", "Au(CO)⁺": "singlet", "Au(CO)⁻": "singlet"}, "in_ωB97M-V_eV": {"adiabatic ionisation energy": 7.33, "adiabatic electron affinity": 1.53}}, {"species": "Cl", "name": "chlorine atom", "spins": {"Cl": "doublet", "Cl⁺": "triplet", "Cl⁻": "singlet"}, "in_ωB97M-V_eV": {"adiabatic ionisation energy": 12.99, "adiabatic electron affinity": 3.59}}], "thresholds": [{"bond dissociation energy at 0 K": "AuCl(CO) → Au(CO) + Cl", "eV": {"ωB97M-V": 4.67, "PBE0-D3(BJ)": 4.61, "r²SCAN-D4": 4.68, "B2GP-PLYP-D3(BJ)": 4.63, "CCSD(T)": 4.6}, "agreement": "They agree on its sign, and span 0.08 eV (2% of ωB97M-V's).", "of_which_eV": {"zero-point": -0.09, "spin–orbit": 0.02}}, {"dissociative ionisation": "e⁻ + AuCl(CO) → Au(CO)⁺ + Cl + 2 e⁻", "eV": {"ωB97M-V": 12.0, "PBE0-D3(BJ)": 12.24, "r²SCAN-D4": 12.58, "B2GP-PLYP-D3(BJ)": 12.2, "CCSD(T)": 12.14}, "agreement": "They agree on its sign, and span 0.58 eV (5% of ωB97M-V's).", "of_which_eV": {"zero-point": -0.05, "spin–orbit": 0.02}, "dissociation_energy_of_AuCl(CO)⁺_into_these_in_ωB97M-V_eV": 1.68}, {"dissociative ionisation": "e⁻ + AuCl(CO) → Au(CO) + Cl⁺ + 2 e⁻", "eV": {"ωB97M-V": 17.66, "PBE0-D3(BJ)": 17.59, "r²SCAN-D4": 17.71, "B2GP-PLYP-D3(BJ)": 17.52, "CCSD(T)": 17.5}, "agreement": "They agree on its sign, and span 0.21 eV (1% of ωB97M-V's).", "of_which_eV": {"zero-point": -0.09, "spin–orbit": 0.05}, "dissociation_energy_of_AuCl(CO)⁺_into_these_in_ωB97M-V_eV": 7.34}, {"dissociative attachment": "e⁻ + AuCl(CO) → Au(CO)⁻ + Cl", "eV": {"ωB97M-V": 3.14, "PBE0-D3(BJ)": 3.09, "r²SCAN-D4": 3.18, "B2GP-PLYP-D3(BJ)": 2.96, "CCSD(T)": 2.78}, "agreement": "They agree on its sign, and span 0.40 eV (13% of ωB97M-V's).", "of_which_eV": {"zero-point": -0.11, "spin–orbit": 0.05}, "dissociation_energy_of_AuCl(CO)⁻_into_these_in_ωB97M-V_eV": 3.94}, {"dissociative attachment": "e⁻ + AuCl(CO) → Au(CO) + Cl⁻", "eV": {"ωB97M-V": 1.08, "PBE0-D3(BJ)": 1.09, "r²SCAN-D4": 1.11, "B2GP-PLYP-D3(BJ)": 1.12, "CCSD(T)": 1.08}, "agreement": "They agree on its sign, and span 0.04 eV (4% of ωB97M-V's).", "of_which_eV": {"zero-point": -0.09, "spin–orbit": 0.06}, "dissociation_energy_of_AuCl(CO)⁻_into_these_in_ωB97M-V_eV": 1.89}, {"ion pair": "e⁻ + AuCl(CO) → Au(CO)⁺ + Cl⁻ + e⁻", "eV": {"ωB97M-V": 8.41, "PBE0-D3(BJ)": 8.72, "r²SCAN-D4": 9.01, "B2GP-PLYP-D3(BJ)": 8.69, "CCSD(T)": 8.61}, "agreement": "They agree on its sign, and span 0.60 eV (7% of ωB97M-V's).", "of_which_eV": {"zero-point": -0.05, "spin–orbit": 0.06}}]}, {"parts": [{"species": "AuCl", "name": "gold monochloride", "spins": {"AuCl": "singlet", "AuCl⁺": "doublet", "AuCl⁻": "doublet"}, "in_ωB97M-V_eV": {"adiabatic ionisation energy": 10.28, "adiabatic electron affinity": 2.02}}, {"species": "CO", "name": "carbon monoxide", "spins": {"CO": "singlet", "CO⁺": "doublet"}, "in_ωB97M-V_eV": {"adiabatic ionisation energy": 14.21}, "notes": ["No form of CO⁻ was found that holds its electron and lies less than 1 eV above CO, in ωB97X-D3(BJ) and without zero-point energy."]}], "thresholds": [{"bond dissociation energy at 0 K": "AuCl(CO) → AuCl + CO", "eV": {"ωB97M-V": 2.15, "PBE0-D3(BJ)": 2.46, "r²SCAN-D4": 2.73, "B2GP-PLYP-D3(BJ)": 2.43, "CCSD(T)": 2.27}, "agreement": "They agree on its sign, and span 0.58 eV (27% of ωB97M-V's).", "of_which_eV": {"zero-point": -0.09, "spin–orbit": 0.1}}, {"dissociative ionisation": "e⁻ + AuCl(CO) → AuCl⁺ + CO + 2 e⁻", "eV": {"ωB97M-V": 12.43, "PBE0-D3(BJ)": 12.73, "r²SCAN-D4": 13.0, "B2GP-PLYP-D3(BJ)": 12.81, "CCSD(T)": 12.66}, "agreement": "They agree on its sign, and span 0.57 eV (5% of ωB97M-V's).", "of_which_eV": {"zero-point": -0.1, "spin–orbit": -0.04}, "dissociation_energy_of_AuCl(CO)⁺_into_these_in_ωB97M-V_eV": 2.11}, {"dissociative ionisation": "e⁻ + AuCl(CO) → AuCl + CO⁺ + 2 e⁻", "eV": {"ωB97M-V": 16.36, "PBE0-D3(BJ)": 16.44, "r²SCAN-D4": 16.56, "B2GP-PLYP-D3(BJ)": 16.45, "CCSD(T)": 16.27}, "agreement": "They agree on its sign, and span 0.29 eV (2% of ωB97M-V's).", "of_which_eV": {"zero-point": -0.09, "spin–orbit": 0.1}, "dissociation_energy_of_AuCl(CO)⁺_into_these_in_ωB97M-V_eV": 6.04}, {"dissociative attachment": "e⁻ + AuCl(CO) → AuCl⁻ + CO", "eV": {"ωB97M-V": 0.13, "PBE0-D3(BJ)": 0.35, "r²SCAN-D4": 0.45, "B2GP-PLYP-D3(BJ)": 0.3, "CCSD(T)": 0.12}, "agreement": "They agree on its sign, and span 0.33 eV (254% of ωB97M-V's).", "of_which_eV": {"zero-point": -0.1, "spin–orbit": 0.08}, "dissociation_energy_of_AuCl(CO)⁻_into_these_in_ωB97M-V_eV": 0.93}, {"ion pair": "e⁻ + AuCl(CO) → AuCl⁻ + CO⁺ + e⁻", "eV": {"ωB97M-V": 14.34, "PBE0-D3(BJ)": 14.32, "r²SCAN-D4": 14.29, "B2GP-PLYP-D3(BJ)": 14.32, "CCSD(T)": 14.11}, "agreement": "They agree on its sign, and span 0.23 eV (2% of ωB97M-V's).", "of_which_eV": {"zero-point": -0.1, "spin–orbit": 0.08}}]}], "notes": ["In ωB97M-V the lowest dissociative ionisation here is e⁻ + AuCl(CO) → Au(CO)⁺ + Cl + 2 e⁻, at 12.00 eV. It's the lowest in the other methods too.", "In ωB97M-V the lowest dissociative attachment here is e⁻ + AuCl(CO) → AuCl⁻ + CO, at 0.13 eV. It's the lowest in the other methods too."]}, "structures": [{"species": "AuCl(CO)", "spin": "singlet", "in_ωB97X-D3(BJ)": {"parts": [{"part": "Au", "count": 1, "Hirshfeld_charge_e": 0.28}, {"part": "Cl", "count": 1, "distances_Å": {"Au–Cl": 2.237}, "Hirshfeld_charge_e": -0.35}, {"part": "CO", "count": 1, "distances_Å": {"Au–C": 1.906}, "Hirshfeld_charge_e": 0.07}], "angles_degrees": {"C–Au–Cl": [180]}, "zero_point_energy_eV": 0.255, "harmonic_wavenumbers_cm⁻¹": "83 86 386 427 430 451 2255", "atoms_Å": "Au 0.000 0.000 0.000; Cl 1.392 -1.601 0.709; C -1.179 1.372 -0.601; O -1.872 2.186 -0.955"}}, {"species": "AuCl(CO)⁺", "spin": "doublet", "⟨S²⟩_in_ωB97M-V": 0.75, "starts_relaxed": {"by the learned potential": 18, "by DFT": 5}, "in_ωB97X-D3(BJ)": {"parts": [{"part": "Au", "count": 1, "Hirshfeld_charge_e": 0.47, "Hirshfeld_spin": 0.14}, {"part": "Cl", "count": 1, "distances_Å": {"Au–Cl": 2.259}, "Hirshfeld_charge_e": 0.27, "Hirshfeld_spin": 0.85}, {"part": "CO", "count": 1, "distances_Å": {"Au–C": 1.997}, "Hirshfeld_charge_e": 0.26, "Hirshfeld_spin": 0.01}], "angles_degrees": {"C–Au–Cl": [180]}, "zero_point_energy_eV": 0.235, "harmonic_wavenumbers_cm⁻¹": "39 58 292 322 365 365 2352", "atoms_Å": "Au 0.000 0.000 0.000; Cl 1.405 -1.605 0.744; C -1.246 1.415 -0.660; O -1.943 2.202 -1.028"}}, {"species": "AuCl(CO)⁻", "spin": "doublet", "⟨S²⟩_in_ωB97M-V": 0.76, "starts_relaxed": {"by the learned potential": 14, "by DFT": 5}, "in_ωB97X-D3(BJ)": {"parts": [{"part": "Au", "count": 1, "Hirshfeld_charge_e": 0.01, "Hirshfeld_spin": 0.21}, {"part": "Cl", "count": 1, "distances_Å": {"Au–Cl": 2.351}, "Hirshfeld_charge_e": -0.53, "Hirshfeld_spin": 0.05}, {"part": "CO", "count": 1, "distances_Å": {"Au–C": 2.007}, "Hirshfeld_charge_e": -0.48, "Hirshfeld_spin": 0.74}], "angles_degrees": {"C–Au–Cl": [175]}, "zero_point_energy_eV": 0.192, "harmonic_wavenumbers_cm⁻¹": "80 103 293 307 475 1845", "atoms_Å": "Au 0.000 0.000 0.000; Cl 1.470 -1.763 0.508; C -1.266 1.535 -0.266; O -1.762 2.062 -1.209"}}], "notes_on_the_results": {"doubts": ["ωB97M-V is 0.36 eV from CCSD(T) for e⁻ + AuCl(CO) → Au(CO)⁻ + Cl, so the main value is unsure."]}, "run_times": ["ωB97X-D3(BJ) relaxations of a neutral species, with its vibrations, and its single points in four functionals and with spin–orbit coupling, and its ions at that structure, its Hartree–Fock orbitals and its dipole in small fields, in PySCF, 5 runs (1 to 4 atoms): 20 to 521 s each on 4 vCPUs (AMD EPYC).", "CCSD(T) in a quadruple-zeta basis, in PySCF, 6 runs (4 atoms): 132 to 668 s each on 16 vCPUs (AMD EPYC, Intel Xeon).", "search over the ions' shapes, conformers and spins, with the learned potential OrbMol-v2, 2 runs (3 to 4 atoms): 22 to 24 s each on 4 vCPUs (AMD EPYC).", "ωB97X-D3(BJ) relaxations of a cation, with its vibrations, and its single points in four functionals and with spin–orbit coupling, in PySCF, 5 runs (1 to 4 atoms): 14 to 515 s each on 4 vCPUs (AMD EPYC).", "ωB97X-D3(BJ) relaxations of an anion, with its vibrations, and its single points in four functionals and with spin–orbit coupling, in PySCF, 4 runs (1 to 4 atoms): 13 to 420 s each on 4 vCPUs (AMD EPYC, Intel Xeon).", "search over shapes, conformers and spins, with the learned potential OrbMol-v2 (3 atoms): 11 s on 4 vCPUs (AMD EPYC).", "CCSD(T) in a quadruple-zeta basis, in PySCF, 9 runs (2 to 3 atoms): 65 to 357 s each on 8 vCPUs (AMD EPYC, Intel Xeon).", "CCSD(T) in a quadruple-zeta basis, in PySCF, 5 runs (1 to 2 atoms): 6 to 11 s each on 4 vCPUs (AMD EPYC).", "ωB97X-D3(BJ) relaxations of an anion, in PySCF (2 atoms): 14 s on 4 vCPUs (AMD EPYC)."]}